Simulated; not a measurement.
{"formula": "Mg6RhIr2", "space_group": "P-3m1", "property": "relaxed structure and formation energy", "method": {"name": "r²SCAN", "program": "our DFT code", "known_error": "On alloys and other crystals with few anions or none in our tests, it missed measured formation enthalpies by 0.05 eV per atom and volumes by 1.5% on average. Its competing phases and elements may have used any of our builds. Put on one zero, their energies agreed within 0.13 meV per atom in nine of ten, but about one magnetic run in fifty ended in another state."}, "notes": ["A learned potential took the relaxation's first steps, and DFT finished it. No distortion of lower symmetry was looked for, except any that an order of spins or orbitals brings, so the crystal may be unstable against one.", "The values with spin–orbit coupling rest on a further run, with no atom moved. All the others leave it out. In our tests on six compounds, our DFT code and VASP differed by 0.01 eV per atom on average in the coupling's effect on the formation energy.", "The hull is built from a list of measured and predicted phases of these elements, in the same method. Most of those were relaxed by a learned potential and then loosely by DFT, which in a few left the potential's cell as it was.", "In our tests the cohesive energies of 22 transition metals missed by 0.4 eV per atom on average, and a compound carries its elements' errors in proportion.", "The states at the Fermi level are averaged over about 0.1 eV.", "A label such as Mg1 counts that element's sites, in the structure's order.", "The formation energy is relative to hcp Mg, fcc Rh and fcc Ir.", "Our list of phases has no other structure of this formula, so none was compared."], "values": {"formation_energy_eV_per_atom": -0.366, "energy_above_hull_meV_per_atom": 22, "cohesive_energy_eV_per_atom": 3.69, "band_gap_eV": 0.0, "states_at_fermi_level_per_eV_per_atom": 0.31, "unenhanced_sommerfeld_coefficient_mJ_per_K2_per_mol_of_atoms": 0.74, "density_g_per_cm3": 7.15, "volume_Å3_per_atom": 16.33, "magnetic_order": "none", "formation_energy_with_spin_orbit_eV_per_atom": -0.352, "band_gap_with_spin_orbit_eV": 0.0, "states_at_fermi_level_with_spin_orbit_per_eV_per_atom": 0.33, "dimensions_of_bonding": 3, "is_polar": false, "nearest_neighbours_Å": {"Mg–Rh": 2.51, "Mg–Ir": 2.63}, "neighbours": {"Mg1": "1 Rh at 2.51 Å, 3 Ir at 2.63 Å and 6 Mg (3 at 2.83 and 3 at 3.12 Å)", "Mg2": "3 Rh at 2.70 Å, 4 Ir (1 at 2.82 and 3 at 2.90 Å) and 7 Mg (1 at 2.88, 3 at 3.01 and 3 at 3.12 Å)", "Mg3": "4 Ir (1 at 2.73 and 3 at 3.04 Å) and 7 Mg (6 at 2.83 and 1 at 2.88 Å)", "Rh": "8 Mg (2 at 2.51 and 6 at 2.70 Å) [cube]", "Ir": "11 Mg at 2.63 to 3.04 Å"}, "shortest_distances_of_other_pairs_Å": {"Rh–Ir": 3.31}, "lowest_mixture_of_other_formulas": [{"formula": "Mg3Ir", "space_group": "P6_3cm", "share_of_atoms": 0.444, "formation_energy_eV_per_atom": -0.35, "structure_is_from": "the Materials Project"}, {"formula": "Mg2Rh", "space_group": "I4/mmm", "share_of_atoms": 0.333, "formation_energy_eV_per_atom": -0.429, "structure_is_from": "the Materials Project"}, {"formula": "MgIr", "space_group": "Cmce", "share_of_atoms": 0.222, "formation_energy_eV_per_atom": -0.401, "structure_is_from": "the Materials Project"}], "energy_above_that_mixture_meV_per_atom": 22}, "structure": {"cell": {"a": 4.487, "c": 8.43}, "sites": [["Mg", "2c", 0, 0, 0.2972], ["Mg", "2d", "1/3", "2/3", 0.0904], ["Mg", "2d", "1/3", "2/3", 0.432], ["Rh", "1a", 0, 0, 0], ["Ir", "2d", "1/3", "2/3", 0.7562]], "relaxed_in": "r²SCAN", "before_relaxation": {"source": "a calculated one from the Alexandria database", "space_group": "P-3m1", "cell": {"a": 4.528, "c": 8.481}, "sites": [["Mg", "2c", 0, 0, 0.2984], ["Mg", "2d", "1/3", "2/3", 0.0905], ["Mg", "2d", "1/3", "2/3", 0.432], ["Rh", "1a", 0, 0, 0], ["Ir", "2d", "1/3", "2/3", 0.7561]]}}, "notes_on_the_results": {"notes": ["No lower state came from starting with parallel spins."]}, "run_times": {"relaxation_and_ground_state": ["The learned potential PET-MAD, first guess at the structure, which DFT may not use (9 atoms): 15 s on 4 vCPUs (AMD EPYC).", "Our DFT code, r²SCAN single point, 5 runs (9 atoms): from 9 s (75 k-points, spin-polarised) to 17 s (726 k-points) on 4 vCPUs (AMD EPYC), summing to 62 s.", "Our DFT code, r²SCAN relaxation (9 atoms, 375 k-points, 4 steps): 7 s on 16 vCPUs (AMD EPYC).", "Our DFT code, r²SCAN single point with band energies (9 atoms, 375 k-points, bands at 208 k-points): 10 s on 16 vCPUs (AMD EPYC).", "Our DFT code, r²SCAN single point with density of states (9 atoms, 196 k-points, 1,568-point k-mesh for the density of states): 8 s on 16 vCPUs (AMD EPYC).", "Our DFT code, r²SCAN+SOC single point with density of states (9 atoms, 196 k-points, 1,568-point k-mesh for the density of states): 18 s on 16 vCPUs (AMD EPYC).", "Together these used 17 vCPU-minutes."]}}